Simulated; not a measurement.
{"formula": "La4SbTe7", "space_group": "P-4m2", "property": "electric field gradients and quadrupole couplings", "method": {"name": "r²SCAN+rVV10", "program": "dft", "known_error": "In our tests on 74 crystals, 83 quadrupole couplings of various elements lay typically 10% from the measured ones, and within 25% four times in five, though small ones can be far off."}, "notes": ["The gradients are for atoms at rest. Vzz is the tensor's principal value of largest size. A coupling is the size of eQVzz/h, for the isotope's tabulated quadrupole moment Q (Stone, IAEA, INDC(NDS)-0833, 2021). A site's number counts its element's sites in the structure's order.", "Spin–orbit coupling is left out, which can move the gradients at and beside Sb and Te. In our tests it moved some heavy elements' by next to nothing, and Bi's in Bi₂Se₃ by over half."], "values": {"sites": {"La1": {"Vzz_1e21_V_per_m2": 1.15, "asymmetry": 0.48, "isotope": "139La", "quadrupole_coupling_size_MHz": 5.74, "highest_NQR_line_MHz": 1.2}, "La2": {"Vzz_1e21_V_per_m2": -1.02, "asymmetry": 0.02, "isotope": "139La", "quadrupole_coupling_size_MHz": 5.08, "highest_NQR_line_MHz": 1.09}, "Sb": {"Vzz_1e21_V_per_m2": -45.9, "asymmetry": 0.0, "Vzz_axis": "along c", "isotope": "121Sb", "quadrupole_coupling_size_MHz": 603, "highest_NQR_line_MHz": 181}, "Te1": {"Vzz_1e21_V_per_m2": -35.8, "asymmetry": 0.0}, "Te2": {"Vzz_1e21_V_per_m2": -33.6, "asymmetry": 0.0}, "Te3": {"Vzz_1e21_V_per_m2": -33.8, "asymmetry": 0.0}, "Te4": {"Vzz_1e21_V_per_m2": -7.88, "asymmetry": 0.02}, "Te5": {"Vzz_1e21_V_per_m2": -6.74, "asymmetry": 0.12}}}, "structure": {"cell": {"a": 4.504, "c": 18.696}, "sites": [["La", "2g", 0, 0.5, 0.1388], ["La", "2g", 0, 0.5, 0.6362], ["Sb", "1a", 0, 0, 0], ["Te", "1b", 0.5, 0.5, 0], ["Te", "1c", 0.5, 0.5, 0.5], ["Te", "1d", 0, 0, 0.5], ["Te", "2g", 0, 0.5, 0.3176], ["Te", "2g", 0, 0.5, 0.8142]], "relaxed_in": "r²SCAN+rVV10", "starting_structure": "a calculated one from the Materials Project"}, "ground_state": {"method": "r²SCAN+rVV10", "program": "dft", "energy_above_hull_meV_per_atom": 1, "magnetic_order": "none"}, "notes_on_the_results": {"notes": ["By Löwdin's projections, Sb's p orbital along the axis of Vzz holds 1.41 electrons, and the two across it 0.99 each on average. These counts move charge from anions to cations, so they compare only between sites with like neighbours, and to about 0.03 electron. In our tests such counts followed large changes of a gradient, but not always those of about 10%.", "At La1, La2, Te1, Te2, Te3, Te4 and Te5, a coarser mesh of k-points may change the gradient by up to a quarter, or by 0.04 × 10²¹ V/m² where it is small."]}, "run_times": {"this_property": ["r²SCAN+rVV10 single point with electric field gradients, 2 runs (12 atoms): 23 s (256 k-points) and 27 s (484 k-points) on 16 vCPUs (AMD EPYC).", "r²SCAN+rVV10 single point (12 atoms, 256 k-points): 28 s on 16 vCPUs (AMD EPYC).", "Together these used 21 vCPU-minutes."]}}